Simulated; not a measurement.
{"formula": "CsAuPo", "space_group": "Pmma", "property": "Mössbauer parameters", "of": {"nucleus": "197Au"}, "method": {"name": "r²SCAN+rVV10", "program": "dft", "known_error": "Those of linear gold(I) were 11 to 38% too small, and those of square-planar gold(III) up to 1.9 mm/s off, most of all where the measured one is near zero."}, "notes": ["Spin–orbit coupling is left out, which can move the gradients at and beside Au and Po. In our tests it moved some heavy elements' by next to nothing, and Bi's in Bi₂Se₃ by over half.", "The line was fitted to shifts from −1.47 to +2.45 mm/s, so one outside that range may be further off.", "The remaining notes are on the crystal's structure and ground state.", "Nearly all the compounds of Po from which the hull is built are copies of like elements' compounds, so a missing competing phase is likelier than usual.", "Without spin–orbit coupling, the gap in r²SCAN+rVV10 of a compound of Pb, Bi or Po can be far wider than the real one, as it is in PbTe and Bi₂Te₃.", "With spin–orbit coupling a gap in r²SCAN+rVV10 is usually too narrow, so it needn't be nearer the real one than the gap without."], "structure": {"cell": {"a": 5.959, "b": 5.506, "c": 7.372}, "sites": [["Cs", "2e", 0.25, 0, 0.2725], ["Au", "2b", 0, 0.5, 0], ["Po", "2f", 0.25, 0.5, 0.692]], "relaxed_in": "r²SCAN+rVV10", "starting_structure": "a guess, made by putting other elements into another crystal's structure, with its cell estimated from like compounds, by learned potentials and a fit to DFT's volumes"}, "values": {"sites": {"Au": {"isomer_shift_mm_per_s": null, "quadrupole_splitting_mm_per_s": -4.26, "Vzz_1e21_V_per_m2": -38.6, "asymmetry": 0.5, "Vzz_axis": "towards a neighbouring Po"}}}, "ground_state": {"method": "r²SCAN+rVV10", "program": "dft", "energy_above_hull_meV_per_atom": 0, "magnetic_order": "none"}, "notes_on_the_results": {"notes": ["The parameters are for atoms at rest. Velocities are for the γ ray of 77.3 keV. The splitting has the sign of eQVzz, for the ground level's tabulated quadrupole moment Q of +547 mb (Stone, IAEA, INDC(NDS)-0833, 2021).", "At Au the isomer shift comes out as +2.53 mm/s.", "By Löwdin's projections in the DFT code, Au's d orbitals hold 9.75 electrons, and dxy + dx²−y² − (dxz + dyz)/2 − dz² is +0.12, with z along the axis of Vzz. These counts move charge from anions to cations, so they compare only between sites with like neighbours, and to about 0.03 electron. A positive imbalance makes Vzz more positive, but uneven p orbitals, which aren't counted, often outweigh it.", "The isomer shift is against a source in Pt, from the density at the nucleus by a straight line that is fitted to the measured shifts of 12 sites. It misses those by nearly a fifth of their range, so the shift isn't given as a value."]}, "run_times": {"this_property": ["r²SCAN+rVV10 single point with electric field gradients (6 atoms, 160 k-points): 26 s on 4 vCPUs (Intel Xeon).", "r²SCAN+rVV10 single point (6 atoms, 160 k-points): 31 s on 4 vCPUs (Intel Xeon).", "Together these used 3.8 vCPU-minutes."]}}